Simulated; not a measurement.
{"formula": "Cs3EuSb2O6", "space_group": "P-3m1", "property": "band gap", "method": {"name": "HSE06, without phonons or spin–orbit coupling", "program": "dft", "known_error": "We have no test on trivalent europium, whose empty 4f level may set the gap, and in our tests on three chalcogenides of divalent europium, whose gaps start from 4f levels, HSE06 was 1 to 1.5 eV narrower than the measured gap."}, "notes": ["The least direct gap is taken within one spin.", "Spin–orbit coupling, which is left out, splits a partly filled f shell, and may change this gap markedly.", "The remaining notes are on the crystal's structure and ground state.", "r²SCAN puts Eu's filled 4f levels too high, which narrows the gap of a compound of divalent Eu or closes it, and its volume can be 5% too small. It also binds trivalent Eu too weakly, by about 0.6 eV for each Eu atom beyond its usual error, in our test against measurement.", "r²SCAN can choose the wrong magnetic order, or give one to a crystal that really has none."], "caution": "The crystal's structure or ground state is in some doubt; see the notes after the results.", "structure": {"cell": {"a": 6.334, "c": 7.884}, "sites": [["Cs", "1a", 0, 0, 0], ["Cs", "2d", "1/3", "2/3", 0.3277], ["Eu", "1b", 0, 0, 0.5], ["Sb", "2d", "1/3", "2/3", 0.783], ["O", "6i", 0.1758, 0.8242, 0.671]], "relaxed_in": "r²SCAN", "starting_structure": "a guess, made by putting other elements into another crystal's structure, and relaxing or resizing it with learned potentials"}, "values": {"band_gap_eV": 2.3, "gap_type": "between opposite spins", "valence_top_at": "Γ", "conduction_bottom_at": "H", "least_direct_gap_eV": 2.46, "least_direct_gap_at": "L", "band_gap_with_spin_orbit_eV": null}, "ground_state": {"method": "r²SCAN", "program": "dft", "energy_above_hull_meV_per_atom": 0, "band_gap_eV": 0.46, "band_gap_with_spin_orbit_eV": 0.46, "magnetic_order": "ferromagnetic", "kind_of_order_is_decided_in_this_method": false}, "notes_on_the_results": {"notes": ["The valence top is in the minority spin, and the conduction bottom in the other.", "HSE06 with spin–orbit coupling isn't set up here for magnets. The change that the coupling makes in r²SCAN would leave a gap of 2.30 eV, but what it does to this partly filled shell there needn't hold in HSE06.", "The remaining notes are on the crystal's structure and ground state.", "Its Eu has a moment of about 6 μB, which marks it as trivalent, or nearly so. The real trivalent ion has no moment in its ground state, since its orbital moment, which is left out here, cancels its spin. r²SCAN also puts its one empty majority-spin 4f level at or just above the Fermi level, which closes any real gap or makes it far too narrow.", "The magnetic order is undecided, since the lowest states are too close to rank with confidence."]}, "run_times": {"this_property": ["HSE06 single point with band energies (12 atoms, 36 k-points, bands at 5 k-points, spin-polarised): 26 s on 16 vCPUs (AMD EPYC)."]}}